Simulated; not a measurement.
{"formula": "C15H15BrO3", "space_group": "P2_1", "property": "relaxed structure and formation energy", "method": {"name": "r²SCAN+rVV10", "program": "dft", "known_error": "On molecular and organic crystals with hydrogen in our tests, none with a Hubbard U, it put 14 formation energies 0.1 eV per atom below their measured enthalpies, and made volumes 5% too small, on average. Its competing phases and elements may have used any of our builds. Put on one zero, their energies agreed within 0.13 meV per atom in nine of ten, but about one magnetic run in fifty ended in another state."}, "notes": ["The hull is built from a list of measured and predicted phases of these elements, in the same method. Most of those were relaxed by a learned potential and then loosely by DFT, which in a few left the potential's cell as it was.", "The formation energy leaves out zero-point energy, which matters with so much hydrogen.", "The cohesive energy is relative to free atoms, and not to free molecules.", "An organic compound can lie far above the hull and still keep, since its bonds change only over high barriers.", "The groups are judged by their atoms' distances, and leave out bonds to metals.", "A label such as C1 counts that element's sites, in the structure's order.", "The formation energy is relative to graphite, H₂ molecules, O₂ molecules and solid Br₂.", "Our list of phases has no other structure of this formula, so none was compared.", "In a crystal of molecules, the gap in r²SCAN+rVV10 was typically 35 to 45% narrower than by G₀W₀ in our tests."], "values": {"formation_energy_eV_per_atom": -0.2, "energy_above_hull_meV_per_atom": 192, "cohesive_energy_eV_per_atom": 4.93, "band_gap_eV": 2.83, "gap_is_direct": false, "least_direct_gap_eV": 2.85, "density_g_per_cm3": 1.65, "volume_Å3_per_atom": 9.54, "magnetic_order": "none", "covalent_groups_of_non_metals_per_formula_unit": {"C15H15BrO3": 1}, "dimensions_of_bonding": 0, "is_polar": true, "nearest_neighbours_Å": {"C–H": 1.08, "C–O": 1.21, "C–C": 1.37, "C–Br": 1.9}, "neighbours": {"C1": "2 O at 1.21 and 1.33 Å (125° apart) and 1 C at 1.52 Å", "C2": "2 H at 1.09 and 1.10 Å (109° apart), 1 O at 1.41 Å and 1 C at 1.52 Å (O–C–C 112°)", "C3, C4, C7, C10, C14 and C15": "1 H at 1.08 to 1.09 Å and 2 C at 1.37 to 1.41 Å (C–C–C 120 to 122°)", "C5": "1 O at 1.36 Å and 2 C at 1.38 and 1.41 Å", "C6 and C9": "3 C at 1.41 to 1.43 Å", "C8": "2 C at 1.38 and 1.41 Å (122° apart) and 1 Br at 1.90 Å", "C11": "1 H at 1.09 Å, 1 O at 1.47 Å and 2 C at 1.51 Å", "C12 and C13": "3 H at 1.09 Å and 1 C at 1.51 Å", "H1, H2, H3, H4, H5, H6, H7, H8, H9, H10, H11, H12, H13, H14 and H15": "1 C at 1.08 to 1.10 Å", "O1": "1 C at 1.21 Å", "O2 and O3": "2 C at 1.33 to 1.47 Å (117 to 118° apart)", "Br": "1 C at 1.90 Å"}, "lowest_mixture_of_other_formulas": [{"formula": "C", "share_of_atoms": 0.382}, {"formula": "(H3O)Br·2H2O", "space_group": "Cc", "share_of_atoms": 0.324, "formation_energy_eV_per_atom": -0.978, "structure_is_from": "the Materials Project"}, {"formula": "CH4", "space_group": "I-43m", "share_of_atoms": 0.294, "formation_energy_eV_per_atom": -0.258, "structure_is_from": "the Materials Project"}], "energy_above_that_mixture_meV_per_atom": 192}, "structure": {"cell": {"a": 10.248, "b": 4.644, "c": 14.018, "beta": 103.38}, "sites": [["C", "2a", 0.0537, 0, 0.1314], ["C", "2a", 0.0856, 0.6265, 0.9045], ["C", "2a", 0.0857, 0.7647, 0.7102], ["C", "2a", 0.0923, 0.8326, 0.6163], ["C", "2a", 0.1754, 0.5611, 0.7643], ["C", "2a", 0.1854, 0.6998, 0.5706], ["C", "2a", 0.1904, 0.7674, 0.4732], ["C", "2a", 0.2675, 0.4277, 0.7209], ["C", "2a", 0.2756, 0.4887, 0.6237], ["C", "2a", 0.2784, 0.6297, 0.4284], ["C", "2a", 0.2844, 0.0708, 0.1315], ["C", "2a", 0.3346, 0.1976, 0.2326], ["C", "2a", 0.3559, 0.1825, 0.0563], ["C", "2a", 0.3665, 0.3538, 0.5757], ["C", "2a", 0.3669, 0.4214, 0.4804], ["H", "2a", 0.014, 0.8765, 0.7429], ["H", "2a", 0.0244, 0.9922, 0.5759], ["H", "2a", 0.0819, 0.8606, 0.8948], ["H", "2a", 0.1188, 0.5788, 0.9828], ["H", "2a", 0.1221, 0.9299, 0.4343], ["H", "2a", 0.2792, 0.6804, 0.3532], ["H", "2a", 0.2748, 0.124, 0.2829], ["H", "2a", 0.2878, 0.8358, 0.1346], ["H", "2a", 0.3129, 0.0951, 0.9837], ["H", "2a", 0.3295, 0.4322, 0.2287], ["H", "2a", 0.3501, 0.4174, 0.0513], ["H", "2a", 0.4344, 0.1915, 0.6144], ["H", "2a", 0.4363, 0.3107, 0.4452], ["H", "2a", 0.4387, 0.1344, 0.2621], ["H", "2a", 0.4614, 0.1207, 0.0774], ["O", "2a", 0.0791, 0.7893, 0.1831], ["O", "2a", 0.1425, 0.1518, 0.0962], ["O", "2a", 0.1797, 0.4942, 0.8595], ["Br", "2a", 0.3882, 0.1594, 0.7965]], "relaxed_in": "r²SCAN+rVV10", "before_relaxation": {"source": "a measured one from the Crystallography Open Database", "space_group": "P2_1", "cell": {"a": 10.337, "b": 4.756, "c": 14.221, "beta": 102.5}, "sites": [["C", "2a", 0.058, 0, 0.1337], ["C", "2a", 0.0798, 0.6206, 0.9034], ["C", "2a", 0.084, 0.7658, 0.7109], ["C", "2a", 0.0916, 0.833, 0.6188], ["C", "2a", 0.1723, 0.5638, 0.7632], ["C", "2a", 0.1839, 0.7015, 0.5722], ["C", "2a", 0.1901, 0.7674, 0.4763], ["C", "2a", 0.2635, 0.4352, 0.7203], ["C", "2a", 0.2714, 0.4964, 0.6238], ["C", "2a", 0.2779, 0.6372, 0.4323], ["C", "2a", 0.2866, 0.0722, 0.1317], ["C", "2a", 0.3374, 0.2009, 0.231], ["C", "2a", 0.3576, 0.1835, 0.0572], ["C", "2a", 0.3636, 0.3632, 0.5763], ["C", "2a", 0.364, 0.4329, 0.4824], ["H", "2a", 0.0199, 0.8541, 0.7398], ["H", "2a", 0.0334, 0.9716, 0.585], ["H", "2a", 0.0779, 0.826, 0.8919], ["H", "2a", 0.1068, 0.5888, 0.9737], ["H", "2a", 0.1318, 0.9051, 0.4421], ["H", "2a", 0.281, 0.6843, 0.3679], ["H", "2a", 0.2858, 0.1279, 0.2758], ["H", "2a", 0.2957, 0.863, 0.1359], ["H", "2a", 0.3234, 0.0899, 0.9955], ["H", "2a", 0.3282, 0.4059, 0.2267], ["H", "2a", 0.3426, 0.3868, 0.0497], ["H", "2a", 0.4242, 0.2274, 0.6093], ["H", "2a", 0.4241, 0.3404, 0.4508], ["H", "2a", 0.431, 0.1518, 0.2542], ["H", "2a", 0.4528, 0.147, 0.0781], ["O", "2a", 0.0829, 0.7971, 0.1848], ["O", "2a", 0.146, 0.1479, 0.0977], ["O", "2a", 0.1745, 0.494, 0.8571], ["Br", "2a", 0.3805, 0.1701, 0.7929]]}}, "measured": ["Measured at 120 K: a = 10.337 Å, b = 4.756 Å, c = 14.221 Å and β = 102.50° (Acta Crystallographica E, 2001; COD 2200445). The relaxed volume is 4.9% smaller. In the measured cell, the relaxed fractional coordinates put every atom but H within 0.10 Å of its measured place, and every H within 0.21 Å. A measured place of H is often rough, above all where it was found with X-rays, which hardly see H and put it too near the atom that it is bonded to."], "notes_on_the_results": {"notes": ["DFT reaches this structure both by itself and after a learned potential has taken the relaxation's first steps. No distortion of lower symmetry was looked for, except any that an order of spins or orbitals brings, so the crystal may be unstable against one.", "The strongest bonds, judged by their lengths, form separate C₁₅H₁₅O₃Br groups, and the shortest contact between those is H–H at 2.25 Å. Between atoms other than H it is C–O at 3.26 Å.", "No moments survive from a start with parallel spins.", "The band gap is indirect, from the zone-boundary point k = (0.5, 0.5, 0) to the zone-boundary point k = (0, 0.5, 0). The least direct gap lies at the zone-boundary point k = (0.5, 0.5, 0). Here k is in the reciprocal axes of the conventional cell."]}, "run_times": {"relaxation_and_ground_state": ["The learned potential PET-MAD, first guess at the structure, which DFT may not use (68 atoms): 51 s on 4 vCPUs (AMD EPYC).", "r²SCAN+rVV10 single point, 2 runs (68 atoms, 16 k-points, spin-polarised): 11 to 30 s each on 16 vCPUs.", "r²SCAN+rVV10 relaxation, 4 runs (68 atoms): from 9 s (18 k-points, 2 steps) to 33 s (12 k-points, 12 steps) on 16 vCPUs, summing to 81 s.", "r²SCAN+rVV10 single point with band energies, 2 runs (68 atoms, 18 k-points): 18 s (bands at 44 k-points) and 46 s (bands at 57 k-points) on 16 vCPUs.", "Together these used 53 vCPU-minutes."]}}